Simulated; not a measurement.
{"formula": "RuIrGaGe", "space_group": "F-43m", "property": "optical response and colour of a metal", "method": {"name": "r²SCAN", "program": "dft", "known_error": "In our tests on 21 metals, its reflectance near 633 nm missed the measured one by 4 percentage points in the median, but by 19 to 28 in copper, TiN and AuAl₂, and in an earlier test by 38 in VN."}, "notes": ["The spectrum is that of independent particles, without local fields or spin–orbit coupling. The free electrons' damping isn't calculated, but taken as 0.1 eV. The transitions between bands are smeared by 0.1 eV, and their lifetimes, which would smooth peaks and dips, are left out.", "A reflectance is a flat surface's at normal incidence, and the colour is that of its mirror reflection in daylight. They and ε are means over polarisations. The film is free-standing and has that mean ε, and the sunlight is AM1.5G. The sphere is far smaller than the wavelength, and a value for a range is a mean over photon energy. The dip is the lowest clear local minimum from 390 to 750 nm, and its place is only rough.", "The lowest plasmon is taken as the first energy at which ε₁ rises through zero with an ε₂ under 2, or under 5 if that zero is sharp. The strongest peak of energy loss can lie far higher. Over 8 eV ε₁ often grazes zero, so the plasmon can be many eV wide, and another zero could have counted. Its energy hasn't been tested against measurement."], "structure": {"cell": {"a": 6.039}, "sites": [["Ru", "4a", 0, 0, 0], ["Ir", "4b", 0.5, 0.5, 0.5], ["Ga", "4c", 0.25, 0.25, 0.25], ["Ge", "4d", 0.75, 0.75, 0.75]], "relaxed_in": "r²SCAN", "starting_structure": "a calculated one from the Alexandria database"}, "values": {"unscreened_plasma_energy_of_free_electrons_eV": 4.37, "lowest_plasmon_eV": 20.94, "interband_onset_eV": null, "reflectance_percent": {"450 nm": 50, "550 nm": 46, "633 nm": 47, "650 nm": 48}, "permittivity_at_633_nm": {"ε1": 3.5, "ε2": 16}, "dip_in_reflectance": {"wavelength_nm": 550, "reflectance_percent": 46}, "interband_ε2": {"0.5 eV": 85, "0.75 eV": 38, "1 eV": 25, "1.25 eV": 23, "1.5 eV": 19, "2 eV": 16, "3 eV": 16, "5 eV": 8.7}, "colour_CIELAB": {"L*": 74, "a*": 2, "b*": -4, "C*": 4}, "sunlight_absorbed_by_an_opaque_piece_percent": 44, "daylight_through_a_10_nm_film_percent": 27, "absorption_of_a_small_sphere_in_water_um2_per_um3": {"400 to 700 nm": 13, "700 to 1350 nm": 6.5}, "mean_interband_ε2_from_800_to_2500_nm": 33}, "ground_state": {"method": "r²SCAN", "program": "dft", "energy_above_hull_meV_per_atom": 82, "magnetic_order": "none"}, "notes_on_the_results": {"notes": ["The mean ε₁ first rises through zero at 1.61 eV, but with an ε₂ of 19 that is too damped to count as a plasmon. The lowest zero that is sharp, or has little loss, is the plasmon at 20.94 eV.", "Up to 8 eV, the mean ε₂ of the transitions between bands has local peaks of 20 at 3.7 eV and 13 at 7.1 eV. It is already over 1 at 0.3 eV, the lowest energy that is looked at, so no onset is given. A clear window, in which it stays under 1 just above the plasmon, is looked for only where the plasmon lies under 5 eV.", "Between 0.5 and 5 eV, a small sphere of it in water absorbs with its most prominent peak at 3.16 eV, where its cross-section for each volume is 26 μm² per μm³ and ε is 1.0 + 11i. By 5 eV that cross-section has risen further, to 48. The sphere's plasmon needs ε₁ near −3.5 and a small ε₂."]}, "run_times": {"this_property": ["r²SCAN single point with independent-particle optics (4 atoms, 10×10×10 k-mesh, 59 bands, k·p interpolation between the k-points): 32 s on 4 vCPUs (Intel Xeon)."]}}